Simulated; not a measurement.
{"molecule": "HfPh(OMe)3", "what": "How trimethoxo(phenyl)hafnium ionises, takes up an electron and breaks into ions, in the gas", "formula": "C9H14HfO3", "ligands": {"Ph": "phenyl", "OMe": "methoxo"}, "about": "Each species is calculated as one molecule in vacuum, in its lowest form found. Molecules are chosen to fill series, and some have never been made.", "series": ["The ions of MPh(OMe)3, in the gas", "The ions of Hf(OMe)3X, in the gas", "Ions by the loss of Ph from MPh(OMe)3, in the gas", "Ions by the loss of X from Hf(OMe)3X, in the gas", "Ions by the loss of OMe from MPh(OMe)3, in the gas", "Ions by the loss of OMe from Hf(OMe)3X, in the gas"], "method": {"program": "PySCF 2.15.1, with density fitting. Our own code converges most of its orbitals, by direct minimisation, moves the atoms, and does some of its sums in a faster order.", "structures": "Relaxed in ωB97X-D3(BJ) and def2-TZVP (def2-SVP on C and H past 12 atoms), with core potentials beyond Kr, and with diffuse s and p functions for an anion. Differences of its forces gave the harmonic vibrations. Hirshfeld's charges and spins rest on spherical, spin-restricted Hartree–Fock atoms in their ground configurations, with fractional fillings.", "search": "A neutral's shapes, conformers and spins were searched with the learned potential OrbMol-v2, and then with DFT. Each ion was relaxed in its likely spins, first in def2-SVP, from the neutral's structure, from forms that the potential proposed and, with up to 8 atoms, from stretched and bent ones. It's the lowest form that any start reached, even if its bonds changed. Other isomers weren't searched for, and may lie lower. For HfPh(OMe)2⁺, a low form with other bonds that the search had passed over was then tried in ωB97M-V. Whatever its spin, such a further form is given only if, with the shared terms, it's over 0.05 eV below the first in ωB97M-V, and below it in another functional too.", "energies": "Differences of single points on those structures, with all electrons and scalar relativity (X2C), in x2c-TZVPPall with diffuse s, p and d functions (on H, x2c-TZVPall with a diffuse s). Each electronic state is the lowest found in ωB97X-D3(BJ), and the other methods start from it. Open shells are unrestricted, and so is a singlet where that was found to lower it. The main method is ωB97M-V, whose VV10 term is added after convergence, and B2GP-PLYP is a double hybrid. Each species has the spin that is lowest in ωB97M-V, unless all three other functionals put another lower. PBE0, and r²SCAN more so, tend to spread a hole or an extra electron too widely, which makes such ions too stable. An anion counts only if it holds its electron, in ωB97M-V and at its own structure, since the energy of one that doesn't depends on the basis.", "shared_terms": "Every method's value includes the same spin–orbit shift, from two-component X2C with Boettger's screening, in a split-valence basis, with 30% exact and 70% non-collinear Slater exchange, whose spin part is scaled where a transition metal's spin would otherwise change. In tests that scaling itself lowered a state by up to 0.14 eV (2% of an ionisation energy), and which states had it isn't recorded. The shift can also miss much of a degenerate level's lowering, which matters most in small radicals of heavy metals. Adiabatic values and thresholds are for 0 K, with the same unscaled zero-point energies. Vertical ones have none. An affinity is positive where the anion lies below the neutral.", "neutrals_whose_search_was_refined_in_PBE0-D3(BJ)_in_dft": ["HfPh(OMe)3", "Hf(OMe)3", "Ph", "OCH3"]}, "checks_against_measurements": ["On 24 measured vertical ionisation energies of transition metals' compounds (d⁰ and d¹⁰ halides and oxides, metallocenes and two carbonyls), ωB97M-V is off by a mean of 0.22 eV (2.3%), which passes the limit of 5% that was set beforehand, as do its trends. It had no case like this one, so this counts as unchecked.", "On 23 measured adiabatic ionisation energies of transition metals' compounds (small oxides, carbonyls, Cp compounds and three monofluorides), ωB97M-V is off by a mean of 0.22 eV (2.9%), which passes the limit of 5% that was set beforehand, as do its trends. It had no case like this one, so this counts as unchecked.", "On 36 measured adiabatic electron affinities of transition metals' compounds (mostly oxides and carbonyls, with only two halides), ωB97M-V is off by a mean of 0.20 eV (9.8%), which passes the limit of 12% that was set beforehand, as do its trends. It had no case like this one, so this counts as unchecked.", "On 14 measured vertical detachment energies (two thirds of them of metal halides' closed-shell anions), ωB97M-V is off by a mean of 0.13 eV (2.7%), but that is too few to judge. It gave no value for 1 more. Its mean signed error is -2.0%, and its largest is 0.22 eV. Its differences between related molecules are 17% off, and 5 of the 5 that are clearly not zero have the right sign. The other methods' mean errors are PBE0-D3(BJ) 11.1% on 14, r²SCAN-D4 15.0% on 14, B2GP-PLYP-D3(BJ) 5.4% on 14, CCSD(T) 1.2% on 14.", "On 16 measured thresholds of dissociative ionisation (of halomethanes, three hydrides and three carbonyls), ωB97M-V is off by a mean of 0.25 eV (2.1%), which passes the limit of 3% that was set beforehand, as do its trends. It had no case like this one, so this counts as unchecked.", "Vertical affinities and the other thresholds have no check of their own."], "check_of_the_search": "120 of these molecules, of up to 25 atoms, were drawn at random and calculated again from other starts, with twice the search. Of 63 main-group ones, 59 kept their ionisation energies and adiabatic affinity within 0.05 eV (about 0.5% of an ionisation energy), and in 1 a value changed by over 0.2 eV or only one search found the ion. Of 57 with a transition metal, 54 kept their ionisation energies and adiabatic affinity within 0.05 eV (about 0.5% of an ionisation energy), and in none a value changed by over 0.2 eV or only one search found the ion.", "check_in_a_second_code": "Psi4 1.11 repeated ωB97M-V's single points for 56 small molecules drawn at random, from its own first guess and with no search for the electronic state. Of 99 adiabatic ionisation energies and affinities, 88 agree within 0.02 eV (about 0.2% of an ionisation energy, or 1% of an affinity), and 9 differ by over 0.1 eV. In 8 of those Psi4's total energies are the higher, as they would be if it stopped in a higher state. The median difference is 0.3 meV. ", "ionisation": {"vertical_ionisation_energy": {"eV": {"ωB97M-V": 8.55, "PBE0-D3(BJ)": 8.43, "r²SCAN-D4": 8.19, "B2GP-PLYP-D3(BJ)": 8.59}, "agreement": "They agree on its sign, and span 0.40 eV (5% of ωB97M-V's).", "of_which_eV": {"spin–orbit": 0.0}}, "adiabatic_ionisation_energy": {"the_ion_is": "rearranged", "eV": {"ωB97M-V": 7.86, "PBE0-D3(BJ)": 7.8, "r²SCAN-D4": 7.63, "B2GP-PLYP-D3(BJ)": 7.81}, "agreement": "They agree on its sign, and span 0.23 eV (3% of ωB97M-V's).", "of_which_eV": {"zero-point": 0.01, "spin–orbit": 0.01}}, "the_ion's_relaxation_from_the_neutral's_structure_in_ωB97M-V_eV": -0.71, "the_orbital_that_is_emptied_in_ωB97M-V": {"percent_on": {"C 2p": 94}, "rms_radius_Å": 1.9, "without_that_electron_it_is_a": "doublet"}, "notes": ["HfPh(OMe)3⁺ has 3 new Hf–C contacts at a bonding distance (2.83, 2.84 Å).", "A spectrum is unlikely to show the adiabatic value, since that form is so unlike the neutral, and a barrier may lie between them.", "In the search's def2-SVP, the lowest form with the neutral's bonds is a doublet 0.1 eV higher, which may not be a minimum."]}, "attachment": {"adiabatic_electron_affinity": {"eV": {"ωB97M-V": -0.46, "PBE0-D3(BJ)": -0.36, "r²SCAN-D4": -0.28, "B2GP-PLYP-D3(BJ)": -0.47}, "agreement": "They agree on its sign, and span 0.19 eV (41% of ωB97M-V's).", "of_which_eV": {"zero-point": 0.06, "spin–orbit": -0.04}}, "anion's_vertical_detachment_energy": {"eV": {"ωB97M-V": 0.71, "PBE0-D3(BJ)": 0.8, "r²SCAN-D4": 0.85, "B2GP-PLYP-D3(BJ)": 0.69}, "agreement": "They agree on its sign, and span 0.16 eV (23% of ωB97M-V's).", "of_which_eV": {"spin–orbit": 0.0}}, "the_extra_electron's_orbital_in_the_relaxed_anion_in_ωB97M-V": {"percent_on": {"Hf 5d": 44, "Hf 6s": 28, "C 2p": 6, "beyond the free atoms' filled and partly filled shells": 16}, "rms_radius_Å": 2.4, "without_that_electron_it_is_a": "singlet"}, "notes": ["At the neutral's structure, HfPh(OMe)3⁻ isn't bound in these calculations, so no vertical affinity is given.", "In ωB97M-V the anion lies above the neutral and a free electron, so it's at best metastable."]}, "breaking": {"a_threshold_is": "The least energy that an electron has to bring, for two parts at rest in their lowest forms. An ion can appear later than that, since no barrier or rate of breaking is calculated, and attachment happens only at the molecule's resonances, which aren't calculated either. A negative threshold means that the step gives out energy. To break a bond into neutrals or an ion pair, an electron usually has to excite the molecule first, which can take several eV more than the energy given. Only the breaks that are listed were calculated, and another, such as one within a ligand or the loss of H2 or HX, may need less.", "breaks": [{"parts": [{"species": "Hf(OMe)3", "name": "trimethoxohafnium", "spins": {"Hf(OMe)3": "doublet", "Hf(OMe)3⁺": "singlet", "Hf(OMe)3⁻": "singlet"}, "in_ωB97M-V_eV": {"adiabatic ionisation energy": 5.93, "adiabatic electron affinity": 0.34}}, {"species": "Ph", "name": "phenyl radical", "spins": {"Ph": "doublet", "Ph⁺": "singlet", "Ph⁻": "singlet"}, "in_ωB97M-V_eV": {"adiabatic ionisation energy": 8.08, "adiabatic electron affinity": 1.12}}], "thresholds": [{"bond dissociation energy at 0 K": "HfPh(OMe)3 → Hf(OMe)3 + Ph", "eV": {"ωB97M-V": 3.9, "PBE0-D3(BJ)": 3.72, "r²SCAN-D4": 3.57, "B2GP-PLYP-D3(BJ)": 3.96}, "agreement": "They agree on its sign, and span 0.39 eV (10% of ωB97M-V's).", "of_which_eV": {"zero-point": -0.07, "spin–orbit": 0.07}}, {"dissociative ionisation": "e⁻ + HfPh(OMe)3 → Hf(OMe)3⁺ + Ph + 2 e⁻", "eV": {"ωB97M-V": 9.84, "PBE0-D3(BJ)": 9.69, "r²SCAN-D4": 9.56, "B2GP-PLYP-D3(BJ)": 9.86}, "agreement": "They agree on its sign, and span 0.30 eV (3% of ωB97M-V's).", "of_which_eV": {"zero-point": -0.02, "spin–orbit": 0.03}, "dissociation_energy_of_HfPh(OMe)3⁺_into_these_in_ωB97M-V_eV": 1.98}, {"dissociative ionisation": "e⁻ + HfPh(OMe)3 → Hf(OMe)3 + Ph⁺ + 2 e⁻", "eV": {"ωB97M-V": 11.98, "PBE0-D3(BJ)": 11.96, "r²SCAN-D4": 11.81, "B2GP-PLYP-D3(BJ)": 12.12}, "agreement": "They agree on its sign, and span 0.31 eV (3% of ωB97M-V's).", "of_which_eV": {"zero-point": -0.13, "spin–orbit": 0.07}, "dissociation_energy_of_HfPh(OMe)3⁺_into_these_in_ωB97M-V_eV": 4.12}, {"dissociative attachment": "e⁻ + HfPh(OMe)3 → Hf(OMe)3⁻ + Ph", "eV": {"ωB97M-V": 3.57, "PBE0-D3(BJ)": 3.43, "r²SCAN-D4": 3.34, "B2GP-PLYP-D3(BJ)": 3.59}, "agreement": "They agree on its sign, and span 0.25 eV (7% of ωB97M-V's).", "of_which_eV": {"zero-point": -0.14, "spin–orbit": 0.08}, "dissociation_energy_of_HfPh(OMe)3⁻_into_these_in_ωB97M-V_eV": 3.1}, {"dissociative attachment": "e⁻ + HfPh(OMe)3 → Hf(OMe)3 + Ph⁻", "eV": {"ωB97M-V": 2.78, "PBE0-D3(BJ)": 2.8, "r²SCAN-D4": 2.71, "B2GP-PLYP-D3(BJ)": 2.9}, "agreement": "They agree on its sign, and span 0.19 eV (7% of ωB97M-V's).", "of_which_eV": {"zero-point": -0.14, "spin–orbit": 0.07}, "dissociation_energy_of_HfPh(OMe)3⁻_into_these_in_ωB97M-V_eV": 2.32}, {"ion pair": "e⁻ + HfPh(OMe)3 → Hf(OMe)3⁺ + Ph⁻ + e⁻", "eV": {"ωB97M-V": 8.71, "PBE0-D3(BJ)": 8.77, "r²SCAN-D4": 8.71, "B2GP-PLYP-D3(BJ)": 8.79}, "agreement": "They agree on its sign, and span 0.08 eV (1% of ωB97M-V's).", "of_which_eV": {"zero-point": -0.08, "spin–orbit": 0.03}}]}, {"parts": [{"species": "HfPh(OMe)2", "name": "dimethoxo(phenyl)hafnium", "spins": {"HfPh(OMe)2": "doublet", "HfPh(OMe)2⁺": "singlet", "HfPh(OMe)2⁻": "singlet"}, "in_ωB97M-V_eV": {"adiabatic ionisation energy, to HfPh(OMe)2⁺ (rearranged)": 5.61, "adiabatic electron affinity": 0.44}, "notes": ["HfPh(OMe)2⁺ has 1 new Hf–C contact at a bonding distance (2.50 Å) and 1 new Hf–H contact at a bonding distance (2.27 Å).", "In ωB97M-V a singlet form of HfPh(OMe)2⁺ with the neutral's bonds lies 0.15 eV higher at 0 K, and gives an ionisation energy of 5.76 eV."]}, {"species": "OCH3", "name": "methoxy radical", "spins": {"OCH3": "doublet", "OCH3⁺": "singlet", "OCH3⁻": "singlet"}, "in_ωB97M-V_eV": {"adiabatic ionisation energy, to OCH3⁺ (rearranged)": 7.17, "adiabatic electron affinity": 1.46}, "notes": ["OCH3⁺ has 1 stretched or broken C–H bond (1.89 Å) and 1 new O–H contact at a bonding distance (0.98 Å).", "In the search's def2-SVP, the lowest form with the neutral's bonds is a triplet 3.5 eV higher, which may not be a minimum."]}], "thresholds": [{"bond dissociation energy at 0 K": "HfPh(OMe)3 → HfPh(OMe)2 + OCH3", "eV": {"ωB97M-V": 5.35, "PBE0-D3(BJ)": 5.14, "r²SCAN-D4": 5.12, "B2GP-PLYP-D3(BJ)": 5.44}, "agreement": "They agree on its sign, and span 0.32 eV (6% of ωB97M-V's).", "of_which_eV": {"zero-point": -0.14, "spin–orbit": 0.06}}, {"dissociative ionisation": "e⁻ + HfPh(OMe)3 → HfPh(OMe)2⁺ (rearranged) + OCH3 + 2 e⁻", "eV": {"ωB97M-V": 10.96, "PBE0-D3(BJ)": 10.76, "r²SCAN-D4": 10.73, "B2GP-PLYP-D3(BJ)": 11.01}, "agreement": "They agree on its sign, and span 0.28 eV (3% of ωB97M-V's).", "of_which_eV": {"zero-point": -0.11, "spin–orbit": 0.01}, "dissociation_energy_of_HfPh(OMe)3⁺_into_these_in_ωB97M-V_eV": 3.1}, {"dissociative ionisation": "e⁻ + HfPh(OMe)3 → HfPh(OMe)2 + OCH3⁺ (rearranged) + 2 e⁻", "eV": {"ωB97M-V": 12.52, "PBE0-D3(BJ)": 12.51, "r²SCAN-D4": 12.56, "B2GP-PLYP-D3(BJ)": 12.61}, "agreement": "They agree on its sign, and span 0.10 eV (1% of ωB97M-V's).", "of_which_eV": {"zero-point": -0.03, "spin–orbit": 0.06}, "dissociation_energy_of_HfPh(OMe)3⁺_into_these_in_ωB97M-V_eV": 4.66}, {"dissociative attachment": "e⁻ + HfPh(OMe)3 → HfPh(OMe)2⁻ + OCH3", "eV": {"ωB97M-V": 4.9, "PBE0-D3(BJ)": 4.79, "r²SCAN-D4": 4.82, "B2GP-PLYP-D3(BJ)": 4.97}, "agreement": "They agree on its sign, and span 0.18 eV (4% of ωB97M-V's).", "of_which_eV": {"zero-point": -0.18, "spin–orbit": 0.07}, "dissociation_energy_of_HfPh(OMe)3⁻_into_these_in_ωB97M-V_eV": 4.44}, {"dissociative attachment": "e⁻ + HfPh(OMe)3 → HfPh(OMe)2 + OCH3⁻", "eV": {"ωB97M-V": 3.88, "PBE0-D3(BJ)": 3.77, "r²SCAN-D4": 3.73, "B2GP-PLYP-D3(BJ)": 3.94}, "agreement": "They agree on its sign, and span 0.21 eV (5% of ωB97M-V's).", "of_which_eV": {"zero-point": -0.17, "spin–orbit": 0.06}, "dissociation_energy_of_HfPh(OMe)3⁻_into_these_in_ωB97M-V_eV": 3.42}, {"ion pair": "e⁻ + HfPh(OMe)3 → HfPh(OMe)2⁺ (rearranged) + OCH3⁻ + e⁻", "eV": {"ωB97M-V": 9.5, "PBE0-D3(BJ)": 9.39, "r²SCAN-D4": 9.34, "B2GP-PLYP-D3(BJ)": 9.51}, "agreement": "They agree on its sign, and span 0.17 eV (2% of ωB97M-V's).", "of_which_eV": {"zero-point": -0.14, "spin–orbit": 0.01}}]}], "notes": ["In ωB97M-V the lowest dissociative ionisation here is e⁻ + HfPh(OMe)3 → Hf(OMe)3⁺ + Ph + 2 e⁻, at 9.84 eV. It's the lowest in the other methods too.", "In ωB97M-V the lowest dissociative attachment here is e⁻ + HfPh(OMe)3 → Hf(OMe)3 + Ph⁻, at 2.78 eV. It's the lowest in the other methods too."]}, "structures": [{"species": "HfPh(OMe)3", "spin": "singlet", "in_ωB97X-D3(BJ)": {"parts": [{"part": "Hf", "count": 1, "Hirshfeld_charge_e": 0.83}, {"part": "Ph", "count": 1, "distances_Å": {"Hf–C": 2.24}, "Hirshfeld_charge_e": -0.22}, {"part": "OMe", "count": 3, "distances_Å": {"Hf–O": 1.926}, "Hirshfeld_charge_e": -0.2}], "angles_degrees": {"C–Hf–O": [105, 106], "O–Hf–O": [112, 113]}, "zero_point_energy_eV": 5.853, "atoms_Å": "Hf 0.000 0.000 0.000; C -3.140 -0.247 0.687; C -4.287 -0.335 1.482; C -4.172 -0.317 2.874; C -2.910 -0.213 3.463; C -1.772 -0.126 2.657; C -1.853 -0.141 1.250; H -3.257 -0.262 -0.403; H -5.274 -0.417 1.016; H -5.067 -0.385 3.500; H -2.814 -0.199 4.553; H -0.794 -0.044 3.148; C -0.939 -0.022 -3.181; O -0.620 -0.030 -1.823; H -0.593 0.909 -3.662; H -2.032 -0.094 -3.320; H -0.471 -0.876 -3.701; C 1.511 2.841 0.811; O 0.849 1.656 0.489; H 2.537 2.635 1.163; H 0.973 3.378 1.612; H 1.574 3.508 -0.067; C 1.897 -2.617 0.752; O 1.078 -1.524 0.466; H 2.880 -2.284 1.128; H 1.432 -3.257 1.522; H 2.063 -3.231 -0.150"}}, {"species": "HfPh(OMe)3⁺", "spin": "doublet", "⟨S²⟩_in_ωB97M-V": 0.76, "starts_relaxed": {"by the learned potential": 36, "by DFT": 3}, "in_ωB97X-D3(BJ)": {"parts": [{"part": "Hf", "count": 1, "Hirshfeld_charge_e": 0.8, "Hirshfeld_spin": 0.01}, {"part": "Ph", "count": 1, "distances_Å": {"Hf–C": 2.749}, "Hirshfeld_charge_e": 0.6, "Hirshfeld_spin": 0.98}, {"part": "OMe", "count": 3, "distances_Å": {"Hf–O": 1.894}, "Hirshfeld_charge_e": -0.14, "Hirshfeld_spin": 0.0}], "angles_degrees": {"C–Hf–O": [86, 109, 133], "O–Hf–O": [108]}, "zero_point_energy_eV": 5.865, "atoms_Å": "Hf 0.000 0.000 0.000; C -2.640 0.943 0.073; C -2.793 -0.465 0.049; C -2.301 -1.245 1.104; C -1.655 -0.643 2.205; C -1.489 0.753 2.250; C -2.000 1.474 1.176; H -2.996 1.564 -0.754; H -3.274 -0.941 -0.810; H -2.401 -2.332 1.068; H -1.257 -1.265 3.012; H -0.968 1.239 3.080; C -0.161 0.008 -3.285; O -0.247 0.020 -1.877; H 0.450 0.855 -3.634; H -1.169 0.093 -3.722; H 0.298 -0.932 -3.628; C 2.124 2.427 0.655; O 1.140 1.433 0.469; H 3.033 1.981 1.086; H 1.745 3.202 1.339; H 2.375 2.894 -0.310; C 1.709 -2.729 0.676; O 0.865 -1.618 0.470; H 1.883 -3.253 -0.276; H 2.676 -2.398 1.086; H 1.241 -3.428 1.387"}}, {"species": "HfPh(OMe)3⁻", "spin": "doublet", "⟨S²⟩_in_ωB97M-V": 0.75, "starts_relaxed": {"by the learned potential": 36, "by DFT": 3}, "in_ωB97X-D3(BJ)": {"parts": [{"part": "Hf", "count": 1, "Hirshfeld_charge_e": 0.48, "Hirshfeld_spin": 0.77}, {"part": "Ph", "count": 1, "distances_Å": {"Hf–C": 2.315}, "Hirshfeld_charge_e": -0.45, "Hirshfeld_spin": 0.05}, {"part": "OMe", "count": 2, "distances_Å": {"Hf–O": 1.983}, "Hirshfeld_charge_e": -0.35, "Hirshfeld_spin": 0.07}, {"part": "OMe", "count": 1, "distances_Å": {"Hf–O": 1.992}, "Hirshfeld_charge_e": -0.33, "Hirshfeld_spin": 0.03}], "angles_degrees": {"C–Hf–O": [90, 91, 120], "O–Hf–O": [96, 100, 161]}, "zero_point_energy_eV": 5.794, "atoms_Å": "Hf 0.000 0.000 0.000; C -0.189 -2.465 -2.175; C 0.143 -3.653 -2.839; C 1.223 -4.423 -2.397; C 1.959 -3.988 -1.290; C 1.612 -2.797 -0.641; C 0.529 -1.991 -1.055; H -1.041 -1.879 -2.540; H -0.445 -3.982 -3.704; H 1.489 -5.353 -2.911; H 2.808 -4.582 -0.932; H 2.207 -2.476 0.222; C 1.816 -0.738 2.672; O 1.306 -0.379 1.443; H 2.147 -1.798 2.685; H 1.064 -0.619 3.479; H 2.695 -0.117 2.942; C -3.060 -0.064 -1.255; O -1.709 0.082 -1.015; H -3.422 0.678 -1.998; H -3.659 0.071 -0.331; H -3.298 -1.072 -1.656; C 0.372 2.582 -1.710; O 0.745 1.715 -0.686; H 0.374 3.634 -1.358; H -0.642 2.359 -2.097; H 1.077 2.521 -2.564"}}], "run_times": ["ωB97X-D3(BJ) relaxations of a neutral species, with its vibrations, and its single points in four functionals and with spin–orbit coupling, and its ions at that structure, its Hartree–Fock orbitals and its dipole in small fields, in PySCF, 2 runs (22 to 27 atoms): 1,820 to 2,118 s each on 16 vCPUs (AMD EPYC).", "search over the ions' shapes, conformers and spins, with the learned potential OrbMol-v2, 5 runs (5 to 27 atoms): 34 to 234 s each on 4 vCPUs (AMD EPYC).", "ωB97X-D3(BJ) relaxations of a cation, with its vibrations, and its single points in four functionals and with spin–orbit coupling, in PySCF, 2 runs (22 to 27 atoms): 1,480 to 3,043 s each on 16 vCPUs (AMD EPYC).", "ωB97X-D3(BJ) relaxations of an anion, with its vibrations, and its single points in four functionals and with spin–orbit coupling, in PySCF, 2 runs (22 to 27 atoms): 2,292 to 3,356 s each on 16 vCPUs (AMD EPYC).", "ωB97X-D3(BJ) relaxations of a neutral species, with its vibrations, and its single points in four functionals and with spin–orbit coupling, and its ions at that structure, its Hartree–Fock orbitals and its dipole in small fields, in PySCF (16 atoms): 1,121 s on 8 vCPUs (AMD EPYC).", "ωB97X-D3(BJ) relaxations of a cation, with its vibrations, and its single points in four functionals and with spin–orbit coupling, in PySCF, 2 runs (16 to 22 atoms): 555 to 705 s each on 8 vCPUs (AMD EPYC).", "ωB97X-D3(BJ) relaxations of an anion, with its vibrations, and its single points in four functionals and with spin–orbit coupling, in PySCF (16 atoms): 1,238 s on 8 vCPUs (AMD EPYC).", "ωB97X-D3(BJ) relaxations of a neutral species, with its vibrations, and its single points in four functionals and with spin–orbit coupling, and its ions at that structure, its Hartree–Fock orbitals and its dipole in small fields, in PySCF, 2 runs (5 to 11 atoms): 64 to 1,164 s each on 4 vCPUs (AMD EPYC).", "ωB97X-D3(BJ) relaxations of a cation, with its vibrations, and its single points in four functionals and with spin–orbit coupling, in PySCF, 2 runs (5 to 11 atoms): 71 to 620 s each on 4 vCPUs (AMD EPYC).", "ωB97X-D3(BJ) relaxations of an anion, with its vibrations, and its single points in four functionals and with spin–orbit coupling, in PySCF, 2 runs (5 to 11 atoms): 70 to 691 s each on 4 vCPUs (AMD EPYC, Intel Xeon).", "search over shapes, conformers and spins, with the learned potential OrbMol-v2 (22 atoms): 41 s on 4 vCPUs (AMD EPYC)."]}